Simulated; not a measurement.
{"formula": "CaRhCu", "space_group": "Imma", "property": "optical response and colour of a metal", "method": {"name": "r²SCAN", "program": "dft", "known_error": "In our tests on 21 metals, its reflectance near 633 nm missed the measured one by 4 percentage points in the median, but by 19 to 28 in copper, TiN and AuAl₂, and in an earlier test by 38 in VN."}, "notes": ["The spectrum is that of independent particles, without local fields or spin–orbit coupling. The free electrons' damping isn't calculated, but taken as 0.1 eV. The transitions between bands are smeared by 0.1 eV, and their lifetimes, which would smooth peaks and dips, are left out.", "A reflectance is a flat surface's at normal incidence, and the colour is that of its mirror reflection in daylight. They and ε are means over polarisations. The film is free-standing and has that mean ε, and the sunlight is AM1.5G. The sphere is far smaller than the wavelength, and a value for a range is a mean over photon energy.", "r²SCAN puts the filled d bands of Cu too high, so any transitions from them begin too low, in a true metal by some tenths of an eV.", "The lowest plasmon is taken as the first energy at which ε₁ rises through zero with an ε₂ under 2, or under 5 if that zero is sharp. The strongest peak of energy loss can lie far higher. Over 8 eV ε₁ often grazes zero, so the plasmon can be many eV wide, and another zero could have counted. Its energy hasn't been tested against measurement."], "values": {"unscreened_plasma_energy_of_free_electrons_eV": 3.77, "least_unscreened_plasma_energy_over_polarisations_eV": 3.16, "polarisation_of_plasmon_and_onset": "along b", "lowest_plasmon_eV": 8.18, "interband_onset_eV": null, "reflectance_percent": {"450 nm": 56, "550 nm": 59, "633 nm": 60, "650 nm": 60}, "permittivity_at_633_nm": {"ε1": -3.5, "ε2": 19}, "interband_ε2": {"0.5 eV": 66, "0.75 eV": 41, "1 eV": 31, "1.25 eV": 32, "1.5 eV": 28, "2 eV": 18, "3 eV": 9.8, "5 eV": 5.1}, "plasmonic_quality_−ε1/ε2_at_633_nm": 0.19, "colour_CIELAB": {"L*": 81, "a*": -1, "b*": 3, "C*": 3}, "sunlight_absorbed_by_an_opaque_piece_percent": 38, "daylight_through_a_10_nm_film_percent": 24, "width_of_hyperbolic_range_eV": 0.0, "absorption_of_a_small_sphere_in_water_um2_per_um3": {"400 to 700 nm": 19, "700 to 1350 nm": 4.4}, "mean_interband_ε2_from_800_to_2500_nm": 38}, "structure": {"cell": {"a": 5.101, "b": 5.412, "c": 7.37}, "sites": [["Ca", "4e", 0, 0.25, 0.6271], ["Rh", "4a", 0, 0, 0], ["Cu", "4c", 0.25, 0.25, 0.25]], "relaxed_in": "r²SCAN", "starting_structure": "a calculated one from the Alexandria database"}, "ground_state": {"method": "r²SCAN", "program": "dft", "energy_above_hull_meV_per_atom": 0, "magnetic_order": "none"}, "notes_on_the_results": {"notes": ["The free electrons' plasma energy is 3.77 eV (3.2 along a, 4.5 along b and 3.5 along c). The plasmon is given for light polarised along b, where the crystal conducts best. With the transitions between bands, the lowest plasmon lies at 8.18 eV, where that polarisation's ε₁ rises through zero and ε₂, with the free electrons' part, is 1.9.", "For light polarised along b, the ε₂ of the transitions between bands is already over 1 at 0.3 eV, the lowest energy that is looked at, so no onset is given. A clear window, in which it stays under 1 just above the plasmon, is looked for only where the plasmon lies under 5 eV.", "At 633 nm, by axis, ε is 6.5 + 21i along a, −9.9 + 11i along b and −7.1 + 24i along c. Depending on the polarisation, it reflects 51% along a, 67% along b and 63% along c, a contrast of 16 points.", "The absorption of a small sphere of it in water has no strong, clear peak between 0.5 and 5 eV, but rises to 94 μm² per μm³ by 5 eV. The sphere's plasmon needs ε₁ near −3.5 and a small ε₂.", "From 0.76 eV to 2.31 eV, ε₁ is negative for one polarisation and positive for another. But to count as hyperbolic it has to be larger in size than ε₂ in both, and no such range is 0.05 eV wide. Within that stretch it comes nearest at 1.36 eV, where ε is 11 + 24i along a, −25 + 32i along b and 2.0 + 37i along c."]}, "run_times": {"this_property": ["r²SCAN single point with independent-particle optics (6 atoms, 576 k-points, 51 empty bands, k·p interpolation between the k-points): 33 min on 4 vCPUs (AMD EPYC)."]}}